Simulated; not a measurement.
{"formula": "Rb2LiUS4", "space_group": "P2/m", "property": "band gap", "method": {"name": "HSE06, without phonons or spin–orbit coupling", "program": "dft", "known_error": "We have no test on such magnets, and in our tests on four magnetic dioxides of actinides HSE06 missed the measured gap by 0.3 eV on average."}, "notes": ["Whether the gap is direct is judged in the zone of the magnetic cell, which is twice as large as the crystal's primitive cell and folds its bands.", "Spin–orbit coupling, which is left out, splits a partly filled f shell, and may change this gap markedly.", "The remaining notes are on the crystal's structure and ground state.", "A partly filled 5f shell has several states in r²SCAN, and a calculation can end in one that is up to 0.1 eV per atom above the lowest, with another gap and another ranking of the magnetic orders.", "The ground state's moments on uranium are the spins alone, without the orbital moments that spin–orbit coupling brings. The real moments on uranium, and their order, may be quite different, or they may vanish.", "r²SCAN puts the filled 5f levels of uranium too high and the empty ones too low, so the real gap may be much wider than r²SCAN's.", "r²SCAN+rVV10 can choose the wrong magnetic order, or give one to a crystal that really has none."], "values": {"band_gap_eV": 2.34, "gap_type": "direct", "least_direct_gap_eV": 2.34, "band_gap_with_spin_orbit_eV": null}, "structure": {"cell": {"a": 6.699, "b": 4.113, "c": 7.864, "beta": 107.01}, "sites": [["Rb", "1a", 0, 0, 0], ["Rb", "1e", 0.5, 0.5, 0], ["Li", "1f", 0, 0.5, 0.5], ["U", "1g", 0.5, 0, 0.5], ["S", "2m", 0.2535, 0, 0.6891], ["S", "2n", 0.2766, 0.5, 0.3134]], "relaxed_in": "r²SCAN+rVV10", "starting_structure": "a calculated one from the Alexandria database"}, "ground_state": {"method": "r²SCAN+rVV10", "program": "dft", "energy_above_hull_meV_per_atom": 31, "band_gap_eV": 1.11, "band_gap_with_spin_orbit_eV": 0.81, "magnetic_order": "antiferromagnetic"}, "notes_on_the_results": {"notes": ["HSE06 with spin–orbit coupling isn't set up here for magnets. The change that the coupling makes in r²SCAN+rVV10 would leave a gap of 2.04 eV, but what it does to this partly filled shell there needn't hold in HSE06."]}, "run_times": {"this_property": ["HSE06 single point with band energies, 2 runs (16 atoms, 24 k-points, bands at 5 k-points, spin-polarised): 3.0 to 5.4 min each on 16 vCPUs.", "PBEsol+U single point, 2 runs (16 atoms, 9 k-points, spin-polarised): 13 to 20 s each on 4 vCPUs (Intel Xeon).", "PBEsol+U search for the lowest filling of the orbitals (16 atoms, 9 k-points, spin-polarised, light settings): 2.3 min on 4 vCPUs (Intel Xeon).", "Together these used 2.4 vCPU-hours."]}}